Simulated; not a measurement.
{"formula": "Cs(HF)(H2PO4)", "space_group": "Pbca", "property": "refractive index and optical absorption", "method": {"name": "r²SCAN by independent particles, moved to HSE06's gap, without excitons, local fields, phonons or spin–orbit coupling", "program": "dft", "known_error": "In our tests on 54 crystals with direct gaps over 1.2 eV, it missed the refractive index measured below the gap by 3% on average, while Abbe numbers were about a quarter too high, and absorption near the edge was often only half the measured."}, "notes": ["The onsets share the error of HSE06's gap. In our tests on 19 crystals other than halides to which it gave over 6 eV, HSE06 missed the measured gap, mostly an edge of absorption, by 0.65 eV on average, and was usually too narrow.", "The remaining notes are on the crystal's structure and ground state.", "The gap in r²SCAN is typically 20 to 30% too narrow, by our tests."], "values": {"refractive_index_at_long_wavelengths": 1.49, "electronic_permittivity": 2.22, "refractive_index_at_589_nm": 1.5, "refractive_index_at_589_nm_by_polarisation": {"along a": 1.5, "along b": 1.5, "along c": 1.49}, "birefringence_at_long_wavelengths": 0.013, "birefringence_at_589_nm": 0.013, "abbe_number": 86, "onset_of_direct_absorption_at_1_per_μm_eV": 8.58, "onset_above_band_gap_eV": 1.1, "onset_of_direct_absorption_at_10_per_μm_eV": 9.26, "direct_absorption_at_589_nm_per_μm": 0, "efficiency_of_an_ideal_solar_cell_0.5_μm_thick_by_direct_absorption_percent": 0.0}, "structure": {"cell": {"a": 7.887, "b": 9.505, "c": 14.742}, "sites": [["Cs", "8c", 0.2019, 0.0723, 0.1659], ["H", "8c", 0.0152, 0.6598, 0.9614], ["H", "8c", 0.0545, 0.2003, 0.8012], ["H", "8c", 0.2183, 0.4862, 0.4275], ["P", "8c", 0.1907, 0.2023, 0.4405], ["O", "8c", 0.051, 0.2085, 0.3701], ["O", "8c", 0.1129, 0.1552, 0.534], ["O", "8c", 0.1744, 0.5852, 0.4177], ["O", "8c", 0.2109, 0.6619, 0.9513], ["F", "8c", 0.0497, 0.1354, 0.7453]], "relaxed_in": "r²SCAN", "starting_structure": "a measured one from the Crystallography Open Database"}, "ground_state": {"method": "r²SCAN", "program": "dft", "energy_above_hull_meV_per_atom": 0, "magnetic_order": "none"}, "notes_on_the_results": {"notes": ["Every transition is moved up by 1.10 eV, which makes the least direct gap 7.49 eV, as in HSE06. That is also its band gap, to within 0.02 eV.", "The transition across r²SCAN's least direct gap, at Γ, is forbidden or nearly so: its Kane energy 2|p|²/m is under 0.01 eV. The first transition at that point whose mean Kane energy is 1 eV or more lies 1.37 eV higher.", "Direct absorption that is under 1 per μm, but can still matter in a thick piece, begins at the least direct gap of 7.49 eV.", "Some polarisation reaches 1 per μm at 8.46 eV, and at 8.79 eV all of them do, a spread of 0.34 eV. By axis, it is first reached at 8.46 eV along a, 8.79 eV along b and 8.77 eV along c.", "Up to 14 eV, the mean ε₂, smoothed by 0.1 eV, has a peak of 2.0 at 12.4 eV."]}, "run_times": {"this_property": ["HSE06 single point with band energies (80 atoms, 4 k-points, bands at 7 k-points): 63 s on 32 vCPUs (AMD EPYC).", "r²SCAN single point with independent-particle optics (80 atoms, 18 k-points, 444 bands, k·p interpolation between the k-points): 91 s on 16 vCPUs (AMD EPYC).", "r²SCAN single point with independent-particle optics (80 atoms, 18 k-points, 1 k-point for the optics, 162 empty bands): 53 s on 16 vCPUs (AMD EPYC).", "Together these used 72 vCPU-minutes."]}}